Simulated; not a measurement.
{"formula": "ZrCoSb", "space_group": "F-43m", "property": "sound speeds, the Debye temperature, and rough estimates of the thermal conductivity", "method": {"name": "Christoffel's equation for sound, starting from the crystal as relaxed in BEEF-vdW", "program": "VASP 6.6.1", "run_in": "BEEF-vdW", "by_quantity": ["Debye temperature, longitudinal speed of sound, transverse speed of sound: BEEF-vdW, from the elastic constants"], "in_general": "The elastic constants, from strained cells in the ground state's own method, give the speeds and the Debye temperature. Cahill's model gives the conductivity of a glass, and Slack's formula a rough one for the crystal, with no scattering calculated and the anharmonicity guessed from Poisson's ratio. In our test on 51 measured crystals, with r²SCAN's elastic constants, Slack's was typically off by a factor of 2.6, either way. The ground state's own program gives the stresses. Our own scripts fit the elastic constants to them, and apply the published formulas."}, "structure": {"cell": {"a": 6.115}, "sites": [["Zr", "4a", 0, 0, 0], ["Co", "4c", 0.25, 0.25, 0.25], ["Sb", "4b", 0.5, 0.5, 0.5]], "relaxed_in": "BEEF-vdW", "starting_structure": "a calculated one from the Open Quantum Materials Database"}, "values": {"longitudinal_sound_speed_of_a_polycrystal_in_km/s": 5.44, "shear_sound_speed_of_a_polycrystal_in_km/s": 3.11, "Debye_mean_of_the_sound_speeds_in_km/s": 3.45, "highest_sound_speed_in_any_direction_in_km/s": 5.72, "lowest_sound_speed_in_any_direction_in_km/s": 2.89, "acoustic_impedance_of_a_polycrystal_in_MRayl": 43.0, "Debye_temperature_from_the_elastic_constants_in_K": 384, "least_lattice_thermal_conductivity_at_300_K_by_Cahill's_model_in_W/(m_K)": 0.82, "lattice_thermal_conductivity_at_300_K_by_Slack's_formula_in_W/(m_K)": 30.0}, "notes_on_the_results": {"notes": ["Sound, from the elastic constants by VASP's BEEF-vdW: in a polycrystal 5.44 km/s lengthwise and 3.11 in shear, from a bulk modulus of 132 GPa, a shear modulus of 76.6 GPa and a density of 7.90 g/cm³. Its acoustic impedance is 43.0 MRayl.", "The three waves' speeds in km/s are 5.72, 2.89 and 2.89 along a. Over all directions they range from 2.89 to 5.72.", "Debye temperature: 384 K, from a mean speed of 3.45 km/s, which is over the single crystal's directions and weights the slowest waves most.", "Cahill's model gives 0.82 W/(m K) at 300 K for the conductivity that its lattice would have as a glass, which is roughly the least that it could have.", "Slack's formula gives 30 W/(m K) at 300 K, for 3 atoms in the primitive cell and a Grüneisen parameter of 1.53, which is only guessed from Poisson's ratio, 0.26. No scattering of phonons was calculated."]}, "run_times": {"this_calculation": ["The learned potential PET-OMat, finite-difference Hessian to precondition DFT's relaxation, 2 runs (3 atoms): 7 to 8 s each on 4 vCPUs (Intel Xeon).", "VASP, BEEF-vdW relaxation in a fixed cell for the elastic constants, 2 runs (3 atoms, 7×7×7 k-mesh, 2 steps): 62 to 64 s each on 16 vCPUs.", "Together these used 35 vCPU-minutes."]}}